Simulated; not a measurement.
{"formula": "Ti2NbZnC", "space_group": "P4/mmm", "property": "relaxed structure and formation energy", "method": {"name": "r²SCAN", "program": "dft", "known_error": "On alloys and other crystals with few anions or none in our tests, it missed measured formation enthalpies by 0.05 eV per atom and volumes by 1.5% on average. Its competing phases and elements may have used any of our builds. Put on one zero, their energies agreed within 0.13 meV per atom in nine of ten, but about one magnetic run in fifty ended in another state."}, "notes": ["A learned potential took the relaxation's first steps, and DFT finished it. No distortion of lower symmetry was looked for, except any that an order of spins or orbitals brings, so the crystal may be unstable against one.", "The hull is built from a list of measured and predicted phases of these elements, in the same method. Most of those were relaxed by a learned potential and then loosely by DFT, which in a few left the potential's cell as it was.", "In our tests the cohesive energies of 22 transition metals missed by 0.4 eV per atom on average, and a compound carries its elements' errors in proportion.", "The states at the Fermi level are averaged over about 0.1 eV.", "Our list of phases has no other structure of this formula, so none was compared."], "caution": "Some of these results are doubtful; see the notes after them.", "structure": {"cell": {"a": 4.134, "c": 4.297}, "sites": [["Ti", "2e", 0, 0.5, 0.5], ["Nb", "1a", 0, 0, 0], ["Zn", "1c", 0.5, 0.5, 0], ["C", "1b", 0, 0, 0.5]], "relaxed_in": "r²SCAN", "before_relaxation": {"source": "a calculated one from the Alexandria database", "space_group": "P4/mmm", "cell": {"a": 4.159, "c": 4.313}, "sites": [["Ti", "2e", 0, 0.5, 0.5], ["Nb", "1a", 0, 0, 0], ["Zn", "1c", 0.5, 0.5, 0], ["C", "1b", 0, 0, 0.5]]}}, "values": {"formation_energy_eV_per_atom": -0.442, "energy_above_hull_meV_per_atom": 102, "cohesive_energy_eV_per_atom": 5.42, "band_gap_eV": 0.0, "states_at_fermi_level_per_eV_per_atom": 0.48, "unenhanced_sommerfeld_coefficient_mJ_per_K2_per_mol_of_atoms": 1.14, "density_g_per_cm3": 6.01, "volume_Å3_per_atom": 14.69, "magnetic_order": "antiferromagnetic", "kind_of_order_is_decided_in_this_method": false, "net_moment_μB_per_formula_unit": 0.0, "dimensions_of_bonding": 3, "is_polar": false, "nearest_neighbours_Å": {"Ti–C": 2.07, "Nb–C": 2.15, "Nb–Zn": 2.92}, "neighbours": {"Ti": "2 C at 2.07 Å (180° apart), 4 Ti at 2.92 Å, 4 Nb at 2.98 Å and 4 Zn at 2.98 Å", "Nb": "2 C at 2.15 Å (180° apart), 4 Zn at 2.92 Å and 8 Ti at 2.98 Å", "Zn": "4 Nb at 2.92 Å and 8 Ti at 2.98 Å [cuboctahedron]", "C": "4 Ti at 2.07 Å and 2 Nb at 2.15 Å [CTi₄Nb₂ octahedron]"}, "lowest_mixture_of_other_formulas": [{"formula": "Ti3Zn3C", "space_group": "Fd-3m", "share_of_atoms": 0.467, "formation_energy_eV_per_atom": -0.521, "structure_is_from": "the Materials Project"}, {"formula": "Ti3C2", "space_group": "Fddd", "share_of_atoms": 0.333, "formation_energy_eV_per_atom": -0.903, "structure_is_from": "Alexandria"}, {"formula": "Nb", "share_of_atoms": 0.2}], "energy_above_that_mixture_meV_per_atom": 102}, "notes_on_the_results": {"notes": ["The formation energy is relative to ω-Ti (lower in r²SCAN than its usual form), bcc Nb, hcp Zn and graphite.", "The magnetic order is undecided, since the lowest states are too close to rank with confidence. Only some starts reach its moments, and DFT often gives such a metal moments that the real one lacks, so this one's may not be real."]}, "run_times": {"relaxation_and_ground_state": ["The learned potential PET-MAD, first guess at the structure, which DFT may not use (5 atoms): 14 s on 4 vCPUs (Intel Xeon).", "r²SCAN single point, 12 runs: from 5 s (5 atoms, 432 k-points, light settings) to 43 s (10 atoms, 576 k-points, spin-polarised) on 4 vCPUs (Intel Xeon), summing to 3.9 min.", "r²SCAN relaxation, 2 runs (5 atoms): 8 s (490 k-points, 4 steps) and 30 s (500 k-points, spin-polarised, 6 steps) on 4 vCPUs (Intel Xeon).", "r²SCAN relaxation (10 atoms, 576 k-points, spin-polarised, 4 steps): 32 s on 16 vCPUs (Intel Xeon).", "r²SCAN single point with band energies (10 atoms, 576 k-points, bands at 160 k-points, spin-polarised): 23 s on 16 vCPUs (Intel Xeon).", "Together these used 34 vCPU-minutes."]}}